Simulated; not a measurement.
{"formula": "Mn2Br3F", "space_group": "C2/m", "property": "magnetic ground state among collinear orders", "method": {"name": "r²SCAN+U+rVV10 (U = 1.7 eV on Mn)", "program": "dft", "known_error": "On oxides and halides with a U in our tests, it told rightly whether a magnet has a net moment or is an antiferromagnet in 158 of 184, missed measured ordered moments by 0.3 μB on average, and gave an order to 10 of 11 that really have none. Its competing phases and elements may have used any of our builds. Put on one zero, their energies agreed within 0.13 meV per atom in nine of ten, but about one magnetic run in fifty ended in another state."}, "notes": ["The moments are spins alone, and a site's is that within a sphere whose radius is about 0.4 of its atom's shortest bond.", "A label such as Mn1 counts that element's sites, in the structure's order.", "In our tests on five chlorides and bromides, the gap in r²SCAN with a U was up to 1.5 eV too narrow. We have tested no fluoride, whose gap may be several eV too narrow."], "caution": "Some of these results are doubtful; see the notes after them.", "values": {"magnetic_order": "antiferromagnetic", "kind_of_order_is_decided_in_this_method": true, "net_moment_μB_per_formula_unit": 0.0, "site_moments_μB": {"Mn1": [4.27, -4.27], "Mn2": [4.17, -4.17], "Br1": [0.06, -0.06], "F": [0.08, -0.08]}, "list_of_orders": [{"order": "the ground state's order (spins opposed in none of the Mn1–Mn2 pairs at 3.50 Å, all of the Mn1–Mn1 pairs at 3.71 Å, none at 3.74 Å, half of the Mn2–Mn2 pairs at 3.75 Å and all of the Mn1–Mn1 pairs at 6.31 Å)", "energy_meV_per_magnetic_atom": -4.0}, {"order": "spins opposed in none of the Mn1–Mn2 pairs at 3.50 Å, all of the Mn1–Mn1 pairs at 3.71 Å, none at 3.74 Å, half of the Mn2–Mn2 pairs at 3.75 Å and none of the Mn1–Mn1 pairs at 6.31 Å", "energy_meV_per_magnetic_atom": -4.0}, {"order": "spins opposed in none of the Mn1–Mn2 pairs at 3.50 Å, all of the Mn1–Mn1 pairs at 3.71 Å, none at 3.74 Å, none of the Mn2–Mn2 pairs at 3.75 Å and all of the Mn1–Mn1 pairs at 6.31 Å", "energy_meV_per_magnetic_atom": -2.9}, {"order": "spins opposed in all of the Mn1–Mn2 pairs at 3.50 Å, all of the Mn1–Mn1 pairs at 3.71 Å, none at 3.74 Å, half of the Mn2–Mn2 pairs at 3.75 Å and all of the Mn1–Mn1 pairs at 6.31 Å", "energy_meV_per_magnetic_atom": -1.8}, {"order": "parallel spins", "energy_meV_per_magnetic_atom": 0}]}, "structure": {"cell": {"a": 16.875, "b": 3.739, "c": 12.068, "beta": 124.49}, "sites": [["Mn", "4i", 0.2177, 0, 0.0996], ["Mn", "4i", 0.2781, 0, 0.6516], ["Br", "4i", 0.0996, 0, 0.1809], ["Br", "4i", 0.3519, 0, 0.5035], ["Br", "4i", 0.373, 0, 0.099], ["F", "4i", 0.235, 0, 0.7849]], "relaxed_in": "r²SCAN+U+rVV10 (U = 1.7 eV on Mn)", "starting_structure": "a calculated one from the Alexandria database"}, "ground_state": {"method": "r²SCAN+U+rVV10", "program": "dft", "energy_above_hull_meV_per_atom": 47}, "notes_on_the_results": {"notes": ["By their coarse meshes of k-points, the list's energies can be several meV off.", "Spins are parallel out to 3.50 Å, and opposed in all of the Mn1–Mn1 pairs at 3.66 Å and in all of the Mn2–Mn2 pairs at 3.72 Å. The spins form (001) layers 2.0 to 3.0 Å apart, two up and two down.", "This is the lowest state found from 31 collinear starts. The list's distances and energies, per Mn, are from rougher runs with fewer k-points, on the structure relaxed from parallel spins. With the two compared states relaxed and with the full k-points, this state lies 4.7 meV per Mn below parallel spins. The list leaves out further states, from −2.8 up."]}}